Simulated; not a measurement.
{"formula": "Ca(OH)Cl", "space_group": "P6_3mc", "property": "electronic permittivity and Born charges", "method": {"name": "HSE06 perturbation theory, with the ions held, on the structure from r²SCAN", "program": "dft", "known_error": "In our tests of HSE06 on 19 crystals without moments, the electronic permittivity was typically 2% from the measured one, and at worst 35% too low, but no tested crystal was molecular or hydrogen-bonded."}, "notes": ["The indices and the reflectance, at normal incidence, hold well below the gap and above the vibrations, and the polarisability is by Clausius and Mossotti's relation. A single permittivity is a mean over directions, and the single index and the reflectance follow from the mean electronic permittivity. The principal indices are listed lowest first, and the birefringence is their spread.", "Tensors have x along a and y in the plane of a and b, and a Born tensor is that of the atom at its site's listed position, with a row for each direction of the field.", "The structure's stability wasn't tested in HSE06.", "The remaining notes are on the crystal's structure and ground state.", "The gap in r²SCAN is typically 20 to 30% too narrow, by our tests."], "values": {"electronic_permittivity": 2.69, "refractive_index": 1.64, "principal_refractive_indices": [1.633, 1.644, 1.644], "birefringence": 0.011, "reflectance_below_the_gap": 0.059, "electronic_polarisability_Å3_per_formula_unit": 5.46, "electronic_permittivity_tensor": [[2.7, 0, 0], [0, 2.7, 0], [0, 0, 2.67]], "born_charges_e": [{"site": "Ca", "mean": 2.32, "tensor": [[2.36, 0, 0], [0, 2.36, 0], [0, 0, 2.25]]}, {"site": "O", "mean": -1.57, "tensor": [[-1.67, 0, 0], [0, -1.67, 0], [0, 0, -1.36]]}, {"site": "H", "mean": 0.4, "tensor": [[0.41, 0, 0], [0, 0.41, 0], [0, 0, 0.36]]}, {"site": "Cl", "mean": -1.15, "tensor": [[-1.1, 0, 0], [0, -1.1, 0], [0, 0, -1.26]]}]}, "structure": {"cell": {"a": 3.866, "c": 9.81}, "sites": [["Ca", "2b", "1/3", "2/3", 0], ["O", "2a", 0, 0, 0.0667], ["H", "2a", 0, 0, 0.1652], ["Cl", "2b", "1/3", "2/3", 0.3164]], "relaxed_in": "r²SCAN", "starting_structure": "a calculated one from the Materials Project"}, "ground_state": {"method": "r²SCAN", "program": "dft", "energy_above_hull_meV_per_atom": 0, "magnetic_order": "none"}, "run_times": {"this_property": ["HSE06 single point (8 atoms, 32 k-points): 8 s on 16 vCPUs (AMD EPYC).", "HSE06 DFPT permittivity and Born charges with their ground state (8 atoms, 32 k-points, 32-point k-mesh for the field's response in a reduced basis, 128-point k-mesh for the sum of the electric susceptibility, 18-point k-mesh for the exact exchange in that response): 4.6 min on 16 vCPUs (AMD EPYC).", "Together these used 76 vCPU-minutes."]}}